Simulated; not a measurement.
{"formula": "Ba2ErCu4O8", "space_group": "Cmmm", "property": "surface energy and work function", "of": {"face": "(0 1 0)", "terminations": ["Ba, with O at 0.29 Å beneath it as cut", "Cu, with 2 O at 0.23 Å beneath it as cut"]}, "method": {"name": "r²SCAN on a slab", "program": "our DFT code", "known_error": "In our r²SCAN tests on four faces of Fe and Ni, work functions were 0.25 to 1.0 eV too low, and Fe's mean surface energy matched measurement; other magnets' are untested."}, "notes": ["The slab was started in the crystal's magnetic order, and no other was tried at the face.", "The surface stress is rough: in our test on one face of a metal, it went from 0.8 to 1.9 N/m with the mesh and the thickness.", "The moments are sizes, for each element's outermost atoms, however deep those lie. Each is within a sphere whose radius is about 0.4 of its atom's shortest bond, so a change in that bond at the face changes the value by that alone.", "The cut breaks 27.1 Ba–O (2.96 Å) and 6.8 Cu–O (2.31 Å) bonds per nm², for the two new faces together.", "The slab's two sides differ, so its energy and stress are their means, and any pair of numbers is in the order of the terminations.", "The slab is bare and stoichiometric. A learned potential (PET-OMat) chose its cut and starting positions, from which r²SCAN relaxed it, with its middle held. A reconstruction may have been missed, and no other thickness was tried.", "The remaining notes are on the crystal's structure and ground state.", "Er is calculated as trivalent, with its 4f electrons held in the core, so their moment and levels are left out. Its PAW file is pslibrary's, regenerated with an added f projector that was set by agreement with VASP.", "Without a U, r²SCAN can turn an insulating oxide or halide with moments into a metal.", "r²SCAN can give a metal moments that are too large, or that the real one lacks, and can choose the wrong order."], "structure": {"cell": {"a": 3.845, "b": 27.068, "c": 3.841}, "sites": [["Ba", "4i", 0, 0.1348, 0], ["Er", "2a", 0, 0, 0], ["Cu", "4j", 0, 0.2873, 0.5], ["Cu", "4j", 0, 0.44, 0.5], ["O", "4i", 0, 0.4483, 0], ["O", "4j", 0, 0.0515, 0.5], ["O", "4j", 0, 0.2181, 0.5], ["O", "4j", 0, 0.3545, 0.5]], "relaxed_in": "r²SCAN", "starting_structure": "a calculated one from the Materials Project", "slab": {"atoms": 30, "thickness_A": 13.5, "surface_cell": {"a": 5.43, "b": 5.44, "gamma": 90.1}}}, "values": {"mean_surface_energy_J_per_m2": 0.81, "work_function_eV": [2.16, 5.67], "mean_tensile_surface_stress_averaged_over_directions_N_per_m": 1.3, "outer_atoms_move_out_from_slab_middle_A": [{"Ba": -0.29}, {"Cu": -0.02}], "moment_within_spheres_of_topmost_atoms_μB": [{"Cu": 0.43}, {"Cu": 0.27}], "their_moment_within_spheres_in_the_crystal_μB": [{"Cu": 0.02}, {"Cu": 0.47}]}, "ground_state": {"method": "r²SCAN", "program": "our DFT code", "energy_above_hull_meV_per_atom": 0, "magnetic_order_without_4f_moments": "antiferromagnetic"}, "run_times": {"this_property": ["The learned potential PET-OMat, first guess at the structure, which DFT may not use (30 atoms): 12 s on 4 vCPUs (AMD EPYC).", "The learned potential PET-OMat, screening and relaxations of candidate slabs, 4 runs: from 88 s (at most 96 atoms, 1 face) to 7.3 min (at most 135 atoms, 4 faces) on 16 vCPUs (AMD EPYC), summing to 16 min.", "Our DFT code, r²SCAN relaxation in a fixed cell, 3 runs (spin-polarised, cell with vacuum): from 78 s (30 atoms, 49 k-points, 5 steps) to 8.9 min (90 atoms, 15 k-points, 8 steps) on 16 vCPUs (AMD EPYC), summing to 17 min.", "Our DFT code, r²SCAN single point, 6 runs (spin-polarised): from 2.0 min (30 atoms, 500 k-points) to 8.7 min (90 atoms, 32 k-points, cell with vacuum) on 16 vCPUs (AMD EPYC), summing to 29 min.", "Together these used 17 vCPU-hours.", "These runs were for 3 cuts of its faces together."]}}